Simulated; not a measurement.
{"formula": "Zr2Zn3Al3", "space_group": "Pmmm", "property": "optical response and colour of a metal", "method": {"name": "r²SCAN", "program": "dft", "known_error": "In our tests on 21 metals, its reflectance near 633 nm missed the measured one by 4 percentage points in the median, but by 19 to 28 in copper, TiN and AuAl₂, and in an earlier test by 38 in VN."}, "notes": ["The spectrum is that of independent particles, without local fields or spin–orbit coupling. The free electrons' damping isn't calculated, but taken as 0.1 eV. The transitions between bands are smeared by 0.1 eV, and their lifetimes, which would smooth peaks and dips, are left out.", "A reflectance is a flat surface's at normal incidence, and the colour is that of its mirror reflection in daylight. They and ε are means over polarisations. The film is free-standing and has that mean ε, and the sunlight is AM1.5G. The sphere is far smaller than the wavelength, and a value for a range is a mean over photon energy.", "The lowest plasmon is taken as the first energy at which ε₁ rises through zero with an ε₂ under 2, or under 5 if that zero is sharp. The strongest peak of energy loss can lie far higher. Over 8 eV ε₁ often grazes zero, so the plasmon can be many eV wide, and another zero could have counted. Its energy hasn't been tested against measurement."], "structure": {"cell": {"a": 4.031, "b": 4.055, "c": 8.127}, "sites": [["Zr", "2q", 0, 0, 0.2515], ["Zn", "1b", 0.5, 0, 0], ["Zn", "1e", 0, 0.5, 0], ["Zn", "1g", 0, 0.5, 0.5], ["Al", "1d", 0.5, 0, 0.5], ["Al", "2t", 0.5, 0.5, 0.2436]], "relaxed_in": "r²SCAN", "starting_structure": "a calculated one, made by putting other elements into a structure from the Materials Project or the Crystallography Open Database and relaxing it with the learned potential PET-OMat"}, "values": {"unscreened_plasma_energy_of_free_electrons_eV": 5.13, "least_unscreened_plasma_energy_over_polarisations_eV": 4.75, "polarisation_of_plasmon_and_onset": "along a", "lowest_plasmon_eV": 15.72, "interband_onset_eV": null, "reflectance_percent": {"450 nm": 50, "550 nm": 50, "633 nm": 47, "650 nm": 46}, "permittivity_at_633_nm": {"ε1": 9.7, "ε2": 18}, "interband_ε2": {"0.5 eV": 13, "0.75 eV": 11, "1 eV": 12, "1.25 eV": 14, "1.5 eV": 15, "2 eV": 18, "3 eV": 16, "5 eV": 14}, "colour_CIELAB": {"L*": 76, "a*": -2, "b*": -1, "C*": 2}, "sunlight_absorbed_by_an_opaque_piece_percent": 48, "daylight_through_a_10_nm_film_percent": 22, "width_of_hyperbolic_range_eV": 0.0, "absorption_of_a_small_sphere_in_water_um2_per_um3": {"400 to 700 nm": 12, "700 to 1350 nm": 7.4}, "mean_interband_ε2_from_800_to_2500_nm": 13}, "ground_state": {"method": "r²SCAN", "program": "dft", "energy_above_hull_meV_per_atom": 0, "magnetic_order": "none"}, "notes_on_the_results": {"notes": ["The free electrons' plasma energy is 5.13 eV (5.3 along a, 5.3 along b and 4.8 along c). The plasmon is given for light polarised along a, where the crystal conducts best. That polarisation's ε₁ first rises through zero at 1.12 eV, but with an ε₂ of 15 that is too damped to count as a plasmon. The lowest zero that is sharp, or has little loss, is the plasmon at 15.72 eV.", "Up to 8 eV, the mean ε₂ of the transitions between bands has local peaks of 20 at 2.3 eV and 14 at 5.3 eV. For light polarised along a, the ε₂ of the transitions between bands is already over 1 at 0.3 eV, the lowest energy that is looked at, so no onset is given. A clear window, in which it stays under 1 just above the plasmon, is looked for only where the plasmon lies under 5 eV.", "At 633 nm, depending on the polarisation, it reflects 49% along a, 44% along b and 48% along c, a contrast of 4 points by the unrounded values.", "The absorption of a small sphere of it in water has no strong, clear peak between 0.5 and 5 eV, but rises to 37 μm² per μm³ by 5 eV. The sphere's plasmon needs ε₁ near −3.5 and a small ε₂.", "From 4.71 eV to 5.20 eV, ε₁ is negative for one polarisation and positive for another. But to count as hyperbolic it has to be larger in size than ε₂ in both, and no such range is 0.05 eV wide. Within that stretch it comes nearest at 5.00 eV, where ε is −0.76 + 15i along a, −1.0 + 13i along b and 0.78 + 12i along c."]}, "run_times": {"this_property": ["r²SCAN single point with independent-particle optics (8 atoms, 448 k-points, 224-point k-mesh for the optics, 87 bands, k·p interpolation between the k-points): 71 s on 4 vCPUs (AMD EPYC)."]}}